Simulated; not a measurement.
{"material": "AlN with Zn on 16.7% of the cation sites and Ge on 16.7% of the cation sites, stress-free", "series": ["AlN with 8 Zn on cation sites and 8 X on cation sites, in a cell of 48 formula units, stress-free: the element X changes", "AlN with 8 X on cation sites and 8 Ge on cation sites, in a cell of 48 formula units, stress-free: the element X changes", "AlN with n Zn on cation sites and n Ge on cation sites, in a cell of 48 formula units, stress-free: the number n changes"], "method": "Plane-wave PAW DFT in our DFT code, with static nuclei, in a neutral periodic cell of 48 formula units, Al32Zn8Ge8N48. Structures were searched with the learned potential PET-MAD, which also proposed the steps, and relaxed on r²SCAN+rVV10's forces at the k-point (¼, ¼, ¼). Values in r²SCAN, PBEsol and LDA are each relaxed again in that functional, on its own lattice, and HSE06's are single points on the r²SCAN+rVV10 structures. Energies, gaps and charges are taken on four k-points that include Γ, after a search for lower electronic states, which also tries spin in the main method, and in the others if the gap is narrow. A gap is between the last filled and the first empty level there, a defect's included. The smooth cutoff is centred at 570 eV, or 510 eV in HSE06. The cell's size and c/a are free, and it keeps its hexagonal shape. The cations are in one fixed quasi-random arrangement. VASP 6.6.1 repeated the r²SCAN+rVV10 points at (¼, ¼, ¼) and 600 eV. Coordinations are Hoppe's effective ones, with their weighted bond lengths. The dopants' and vacancies' sites aren't searched again in the reversed state, so it can differ in energy. Uniform reversal is a climbing elastic band on which the columns of atoms along c are held in step. The atoms are otherwise free. A barrier is its top over the starting state. That top wasn't tested for a second unstable direction, so a lower way may lie beside it. The polarisation is half the charge that a reversal moves along c, by Berry phases. Those phases, and the images' and the reversed state's energies, are at (¼, ¼, ¼). The steepest slope is the field along c at which the band's own path would run downhill throughout. Nothing is relaxed in a field, so it only estimates the intrinsic coercive field. Real films switch by nuclei and moving walls, at lower fields. The free path holds no atoms, and its barrier depends on the cell's size. It was searched with PET-MAD, on which its way between the saddles rests. The other methods have only the saddle that is highest in the main one.", "known_errors": ["The checks against measurements give mean differences, for r²SCAN+rVV10 unless another method is named. Our marks were set beforehand. A value's is in brackets, and changes between compositions or stresses have to be within 50% of their size, with 80% going the right way.", "The polarisation, against the remanent one of AlScN, AlBN, AlYN, AlGdN, GaScN and ZnMgO films: 7% off on 15 values (mark 10%); the changes are 37% off; 6 of 6 go the right way. This met our marks.", "The steepest slope of a uniform reversal's energy against its polarisation, in stress-free cells, against alloy films' coercive fields: 4.0 times as large on 9 values (mark 50%). This missed our marks. In clamped AlScN it's 6 times. Films switch by nuclei and moving walls.", "That slope's relative changes, against those of coercive fields: the changes are 39% off; 12 of 14 go the right way. This met our marks.", "Barriers have no measured values. Other dopants weren't checked, nor the effects of vacancies.", "VASP's r²SCAN+rVV10 differs by 1% on 6 barriers (of 228 meV per formula unit on average).", "In undoped crystals, on 24 barriers (of 409 meV per formula unit on average), the differences from the RPA are 3% for r²SCAN+rVV10, 4% for r²SCAN, 8% for PBEsol, 4% for LDA and 2% for HSE06.", "The free path is searched twice, the second time harder, and the lower sound one is kept. ", "Our DFT code warns that the Berry phases' mesh is coarse, but 2×2×4 k-points changed 7 polarisations by 0.2% at most.", "Another quasi-random arrangement of the dopants changed 12 uniform barriers by 4% on average, and 19 meV per formula unit at most."], "starting_state": {"r²SCAN+rVV10": {"a_A": 3.129, "c_A": 5.058, "c_over_a": 1.617, "mean_u": 0.3787, "least_and_most_buckling_of_a_column_A": [0.53, 0.68], "volume_per_cation_site_A3": 21.44, "by_element": {"Al": {"coordination": 3.9, "bond_A": 1.886, "bader_charge_e": 2.5}, "Zn": {"coordination": 3.9, "bond_A": 2.014, "bader_charge_e": 1.11}, "Ge": {"coordination": 3.9, "bond_A": 1.87, "bader_charge_e": 2.07}, "N": {"coordination": 3.9, "bond_A": 1.898, "bader_charge_e": -2.2}}}, "gap_eV": {"r²SCAN+rVV10": 2.27, "HSE06": 3.21}}, "uniform_reversal": {"by the layered hexagonal structure": {"motion": "Each buckled layer flattens, and buckles the other way.", "barrier_meV_per_formula_unit": {"r²SCAN+rVV10": 334.7, "r²SCAN": 344.7, "PBEsol": 299.0, "LDA": 303.6, "HSE06": 333.6, "r²SCAN+rVV10 in VASP": 333.2}, "polarisation_uC_per_cm2": {"r²SCAN+rVV10": 136.1, "r²SCAN": 135.6, "PBEsol": 135.3, "LDA": 137.8}, "steepest_slope_as_a_field_there_and_back_MV_per_cm": {"r²SCAN+rVV10": [39.4, 38.5], "r²SCAN": [40.6, 39.2], "PBEsol": [35.3, 34.3], "LDA": [35.8, 35.1]}, "reversed_state's_energy_meV_per_formula_unit": {"r²SCAN+rVV10": -3.2, "r²SCAN": -3.0, "PBEsol": -2.8, "LDA": -3.0}, "r²SCAN+rVV10": {"anions'_mean_travel_against_the_cations_A": 1.226, "effective_charge_of_an_anion_over_that_travel_e": -2.97, "images": {"charge_switched_uC_per_cm2": [0.0, 7.5, 17.9, 33.1, 55.7, 88.5, 133.7, 180.8, 214.5, 237.9, 253.7, 264.5, 272.1], "energy_meV_per_formula_unit": [0.0, 22.1, 76.5, 152.0, 237.0, 307.5, 335.2, 307.0, 236.4, 150.4, 73.0, 18.6, -3.2], "largest_force_left_eV_per_A": 0.07}}, "top": {"r²SCAN+rVV10": {"a_A": 3.302, "c_A": 4.306, "c_over_a": 1.304, "mean_u": 0.4982, "least_and_most_buckling_of_a_column_A": [0.0, 0.01], "volume_per_cation_site_A3": 20.33, "by_element": {"Al": {"coordination": 4.3, "bond_A": 1.938, "bader_charge_e": 2.52}, "Zn": {"coordination": 4.4, "bond_A": 2.051, "bader_charge_e": 1.16}, "Ge": {"coordination": 4.2, "bond_A": 1.911, "bader_charge_e": 2.13}, "N": {"coordination": 4.2, "bond_A": 1.946, "bader_charge_e": -2.23}}}, "gap_eV": {"r²SCAN+rVV10": 1.53, "HSE06": 2.45}}}}, "lowest_free_path_found": {"search": "PET-MAD relaxed 10 paths, towards 1 reversed state. The one that was kept, by its r²SCAN+rVV10 top, began as the route by the layered hexagonal structure, taken by single columns. It has 21 high summits in PET-MAD, of which r²SCAN+rVV10 refined 3.", "barrier_meV_per_formula_unit": {"r²SCAN+rVV10": 86.9, "r²SCAN": 82.6, "PBEsol": 84.3, "LDA": 89.0, "HSE06": 81.6, "r²SCAN+rVV10 in VASP": 87.1}, "r²SCAN+rVV10": {"barrier_eV_per_cell": 4.17, "barrier_over_the_lowest_uniform_one": 0.26, "columns_at_the_top": {"under a fifth of the way": 10, "on their way": 1, "over four fifths of the way": 13}}, "top": {"r²SCAN+rVV10": {"a_A": 3.137, "c_A": 5.136, "c_over_a": 1.637, "mean_u": 0.5157, "least_and_most_buckling_of_a_column_A": [-0.72, 0.71], "volume_per_cation_site_A3": 21.89, "by_element": {"Al": {"coordination": 3.9, "bond_A": 1.88, "bader_charge_e": 2.5}, "Zn": {"coordination": 3.9, "bond_A": 2.018, "bader_charge_e": 1.11}, "Ge": {"coordination": 3.8, "bond_A": 1.866, "bader_charge_e": 2.07}, "N": {"coordination": 3.8, "bond_A": 1.893, "bader_charge_e": -2.2}}}, "gap_eV": {"r²SCAN+rVV10": 2.16, "HSE06": 3.08}}}, "changes": {"from": "AlN, stress-free", "the barrier to uniform reversal by the layered hexagonal structure, in meV per formula unit": {"r²SCAN+rVV10": 108.5, "r²SCAN": 109.9, "PBEsol": 104.5, "LDA": 109.5, "HSE06": 110.0, "methods_agree_on_the_sign": "yes"}, "the barrier on the lowest free path found, in meV per formula unit": {"r²SCAN+rVV10": -8.1, "r²SCAN": -8.8, "PBEsol": -8.2, "LDA": -7.0, "HSE06": -10.4, "methods_agree_on_the_sign": "yes"}, "the polarisation that reverses by the layered hexagonal structure, in μC/cm²": {"r²SCAN+rVV10": 1.1, "r²SCAN": 0.9, "PBEsol": 1.5, "LDA": 1.8, "methods_agree_on_the_sign": "yes"}}, "r²SCAN+rVV10_structure_at_the_top_by_the_layered_hexagonal_structure": {"cell_A": [[9.907, 0.0, 0.0], [0.0, 11.44, 0.0], [0.0, 0.0, 8.611]], "fractional_positions": {"Al": "0.9991 0.9997 0.9718; 0.1661 0.2484 0.9713; 0.0012 0.1652 0.2208; 0.9959 0.9983 0.4680; 0.1673 0.2473 0.4684; 0.0010 0.1649 0.7190; 0.1633 0.4123 0.7183; 0.9949 0.6675 0.2226; 0.1699 0.9206 0.2212; 0.0023 0.4997 0.4720; 0.9918 0.6670 0.7174; 0.1658 0.9207 0.7190; 0.3344 0.1663 0.2249; 0.4997 0.4151 0.2198; 0.4981 0.2505 0.4798; 0.3322 0.4987 0.9571; 0.5022 0.7511 0.9575; 0.5010 0.9209 0.2165; 0.5054 0.7527 0.4832; 0.5034 0.9197 0.7248; 0.8360 0.2484 0.9630; 0.6638 0.1687 0.2252; 0.6679 0.9996 0.4685; 0.8342 0.2461 0.4772; 0.6682 0.1643 0.7160; 0.8357 0.4142 0.7127; 0.6666 0.4974 0.9552; 0.8304 0.9216 0.2118; 0.6652 0.5010 0.4855; 0.8294 0.7563 0.4725; 0.6724 0.6684 0.7243; 0.8324 0.9201 0.7279", "Zn": "0.1685 0.4122 0.2210; 0.3377 0.0020 0.9677; 0.3402 0.0022 0.4728; 0.3291 0.1592 0.7157; 0.5023 0.4153 0.7204; 0.3368 0.6707 0.7229; 0.6651 0.0048 0.9711; 0.8296 0.7539 0.9670", "Ge": "0.0030 0.4974 0.9673; 0.1656 0.7496 0.9610; 0.1628 0.7500 0.4790; 0.4989 0.2525 0.9609; 0.3350 0.6652 0.2176; 0.3322 0.4980 0.4833; 0.8323 0.4147 0.2279; 0.6678 0.6644 0.2176", "N": "0.0007 0.0001 0.2200; 0.1621 0.2436 0.2174; 0.9985 0.1655 0.4680; 0.1665 0.4191 0.4820; 0.0005 0.0012 0.7181; 0.1564 0.2519 0.7202; 0.9986 0.1657 0.9702; 0.1639 0.4187 0.9557; 0.9885 0.5024 0.2195; 0.1667 0.7461 0.2199; 0.0018 0.6648 0.4660; 0.1554 0.9071 0.4660; 0.9965 0.5018 0.7184; 0.1546 0.7516 0.7189; 0.0066 0.6599 0.9720; 0.1552 0.9065 0.9723; 0.3330 0.9985 0.2190; 0.5042 0.2533 0.2190; 0.3340 0.1797 0.4531; 0.4984 0.4222 0.4562; 0.3330 0.9862 0.7197; 0.5073 0.2458 0.7205; 0.3362 0.1811 0.9859; 0.4998 0.4196 0.9825; 0.3383 0.5050 0.2209; 0.5015 0.7441 0.2214; 0.3300 0.6671 0.4564; 0.5113 0.9092 0.4635; 0.3257 0.4985 0.7171; 0.5116 0.7509 0.7189; 0.3298 0.6673 0.9822; 0.5051 0.9070 0.9752; 0.6681 0.0053 0.2333; 0.8342 0.2541 0.2195; 0.6675 0.1722 0.4691; 0.8345 0.4165 0.4700; 0.6690 0.0019 0.7043; 0.8352 0.2506 0.7187; 0.6665 0.1809 0.9702; 0.8382 0.4177 0.9691; 0.6714 0.4979 0.2196; 0.8293 0.7492 0.2333; 0.6662 0.6629 0.4636; 0.8350 0.9178 0.4665; 0.6788 0.5043 0.7195; 0.8329 0.7513 0.7040; 0.6590 0.6585 0.9757; 0.8394 0.9213 0.9706"}}, "run_times": ["one route's r²SCAN+rVV10 relaxations and elastic bands in our DFT code, with starts and steps from PET-MAD (96 atoms): 761 s on 8 vCPUs (AMD EPYC 9755).", "a search for paths with PET-MAD, and its r²SCAN+rVV10 saddles in our DFT code, 2 runs (96 atoms): 2,057 to 6,792 s each on 16 vCPUs (AMD EPYC 9755, Intel Xeon 6975P-C).", "r²SCAN+rVV10 single points in our DFT code, with a search for lower electronic states and Bader charges (96 atoms): 442 s on 8 vCPUs (AMD EPYC 9755).", "the phases, bands and saddle relaxed again in r²SCAN, in our DFT code, with steps from PET-MAD (96 atoms): 391 s on 8 vCPUs (AMD EPYC 9755).", "r²SCAN single points in our DFT code, with a search for lower electronic states (96 atoms): 102 s on 8 vCPUs (AMD EPYC 9755).", "the phases, bands and saddle relaxed again in PBEsol, in our DFT code, with steps from PET-MAD (96 atoms): 349 s on 8 vCPUs (AMD EPYC 9755).", "PBEsol single points in our DFT code, with a search for lower electronic states (96 atoms): 83 s on 8 vCPUs (AMD EPYC 9755).", "the phases, bands and saddle relaxed again in LDA, in our DFT code, with steps from PET-MAD (96 atoms): 426 s on 8 vCPUs (AMD EPYC 9755).", "LDA single points in our DFT code, with a search for lower electronic states (96 atoms): 68 s on 8 vCPUs (AMD EPYC 9755).", "HSE06 single points in our DFT code, with a search for lower electronic states (96 atoms): 35 s on one H100.", "r²SCAN+rVV10 single points in our DFT code, with a search for lower electronic states and Berry phases (96 atoms): 194 s on 8 vCPUs (AMD EPYC 9755).", "r²SCAN single points in our DFT code, with a search for lower electronic states and Berry phases (96 atoms): 170 s on 8 vCPUs (AMD EPYC 9755).", "PBEsol single points in our DFT code, with a search for lower electronic states and Berry phases (96 atoms): 105 s on 8 vCPUs (AMD EPYC 9755).", "LDA single points in our DFT code, with a search for lower electronic states and Berry phases (96 atoms): 104 s on 8 vCPUs (AMD EPYC 9755)."]}